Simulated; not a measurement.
{"formula": "HoFeSi", "space_group": "P4/nmm", "property": "magnetic ground state among collinear orders", "method": {"name": "r²SCAN", "program": "our DFT code", "known_error": "On metals of V to Ni other than oxides and halides in our tests, it told rightly whether a magnet has a net moment or is an antiferromagnet in 82 of 96, made strong magnets' net moments 14% too large on average, and gave moments to 13 of 22 that have no magnetic order. Its competing phases and elements may have used one too. Put on one zero, their energies agreed within 0.13 meV per atom in nine of ten, but about one magnetic run in fifty ended in another state."}, "notes": ["The moments are spins alone, and a site's is that within a sphere whose radius is about 0.4 of its atom's shortest bond.", "The polarisation is averaged over about 0.1 eV.", "Moments that are too large can reverse the polarisation's sign, as they do in iron.", "Ho is calculated as trivalent, with its 4f electrons held in the core, so their moment and levels are left out. Its PAW file is pslibrary's, regenerated with an added f projector that was set by agreement with VASP.", "r²SCAN puts the magnetic metals Cr, Fe and Co too low in energy beside many of their compounds, so one that has been made can seem unstable, most of all where that element is among its competing phases.", "In our tests r²SCAN made most magnetic metals' net moments too large, a few by over half. A weak moment can be several times too large, and even a large one may not be real."], "caution": "Some of these results are doubtful; see the notes after them.", "structure": {"origin_choice": 2, "cell": {"a": 3.913, "c": 7.06}, "sites": [["Ho", "2c", 0.25, 0.25, 0.334], ["Fe", "2a", 0.75, 0.25, 0], ["Si", "2c", 0.25, 0.25, 0.7822]], "relaxed_in": "r²SCAN", "starting_structure": "a calculated one from the Materials Project"}, "values": {"magnetic_order_without_4f_moments": "ferromagnetic", "kind_of_order_is_decided_in_this_method": true, "net_moment_without_4f_moments_μB_per_formula_unit": 2.96, "magnetisation_without_4f_moments_T": 0.64, "site_moments_without_4f_moments_μB": {"Ho": 0.09, "Fe": 2.76, "Si": -0.04}, "spin_polarisation_at_fermi_level_percent_without_4f_moments": 12, "list_of_orders": [{"order": "parallel spins", "energy_meV_per_magnetic_atom": 0}, {"order": "spins opposed in none of the Fe–Fe pairs at 2.77 Å, none at 3.91 Å and all at 7.06 Å", "energy_meV_per_magnetic_atom": 0.3}, {"order": "spins opposed in half of the Fe–Fe pairs at 2.77 Å, all at 3.91 Å and all at 7.06 Å", "energy_meV_per_magnetic_atom": 88}, {"order": "spins opposed in all of the Fe–Fe pairs at 2.77 Å, none at 3.91 Å and none at 7.06 Å", "energy_meV_per_magnetic_atom": 99}]}, "ground_state": {"method": "r²SCAN", "program": "our DFT code", "energy_above_hull_meV_per_atom": 43}, "notes_on_the_results": {"notes": ["By their coarse meshes of k-points, the list's energies can be several meV off.", "Learned potentials relaxed some other structures of this formula and put them higher, and DFT didn't calculate them, so one may still be lower.", "This is the lowest state found from 26 collinear starts. The list's distances and energies, per Fe, are from rougher runs with fewer k-points, on one structure close to the final one. With the two compared states relaxed and with the full k-points, the best other state (spins opposed in half of the pairs at 2.77 Å, all at 3.91 Å and none at 7.06 Å) lies 5.8 meV per Fe higher. The list leaves out further states, from +112 up."]}}